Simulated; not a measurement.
{"subject": "GaSb with S on 6.25% of the Sb sites (1.1×10²¹ cm⁻³)", "series": ["Dopants on 6.25% of the Sb sites of GaSb (1.1×10²¹ cm⁻³)", "S on Sb in GaSb"], "host": {"name": "GaSb", "space_group": "F-43m", "conventional_vectors_ang": {"a": [0.0, 0.0, -6.105], "b": [0.0, 6.105, 0.0], "c": [6.105, 0.0, 0.0]}, "about": "Its lattice was relaxed beforehand in our DFT code, with r²SCAN+rVV10.", "conduction_edge_at": "Γ", "valence_edge_at": "Γ"}, "cell": {"about": "One neutral dopant in a periodic cell with the undoped lattice, so the dopants form an ordered array, all of them substitutional, with no pairs, clusters or compensating defects. It doesn't show whether so much can be dissolved, or how much of it would be active in a real sample. In particular, one neutral dopant can't form a negative DX centre by taking another's electron.", "formula": "Ga16Sb15S", "nearest_dopants_apart_ang": 10.6, "vectors_ang": [[-6.105, 6.105, 6.105], [6.105, -6.105, 6.105], [6.105, 6.105, -6.105]]}, "structure": {"method": "r²SCAN in VASP 6.6.1 (our patched build), on a k-mesh of 3×3×3, through Γ, with our own optimiser. PBEsol first relaxed 6 starts with no symmetry in a cell of 64 atoms: the dopant on its site, with its neighbours moved out or in, with a bond broken in either of two ways, and shaken. r²SCAN then relaxed the lowest few there, each with the symmetry that it nearly had, and the best once more with no symmetry and a bond stretched. The lowest, and up to three others that might be lower at this concentration, were then relaxed in this cell. A form with less symmetry is taken only if it's lower by about 0.03 eV. In r²SCAN, a dopant whose valence differs from the replaced atom's began with a moment, and unless one is given lost it, or was lower without it. A hybrid's own relaxation, which wasn't run, might trap a carrier that this leaves free.", "site": "Sb site, beside 4 Ga", "point_group": "-43m", "keeps_the_site's_symmetry": true, "dopant's_move_ang": 0.0, "bonds_ang": ["Ga 2.520", "Ga 2.520", "Ga 2.520", "Ga 2.520"], "the_replaced_atom's_bonds_ang": ["Ga 2.643", "Ga 2.643", "Ga 2.643", "Ga 2.643"], "atoms_near_the_dopant_ang": ["S 0.000 0.000 0.000", "Ga -1.455 1.455 1.455", "Ga -1.455 -1.455 -1.455", "Ga 1.455 1.455 -1.455", "Ga 1.455 -1.455 1.455"]}, "lattice_strain": {"method": "r²SCAN in VASP 6.6.1 (our patched build): the doped cell's stress, less the undoped cell's and corrected for the plane waves' cutoff and the forces left on its atoms, over the host's stiffness. This is the strain that would free the cell, to first order, averaged over the dopant's orientations. It includes the free carriers' own effect. The bands below are at the undoped lattice, and the gap's further change is the undoped host's under this strain, in r²SCAN.", "known_error": "Against measured lattices, for 17 dopants in Si, Ge, diamond, GaAs, GaSb and two oxides, the median error in the strain over the dopants' density was 0.25 Å³, or 9%, with every sign right, which passed our check. In those oxides, Nb's in SrTiO₃ was 1% too large, and Sn's in In₂O₃ 37% too small. It has no layered host. ", "mean_linear_strain_percent": -0.275, "linear_strain_over_the_dopants'_density_ang3": -2.51, "gap's_further_change_eV": 0.063}, "bands": {"method": "Each method is a self-consistent run in VASP 6.6.1 (our patched build) on the structure above, with a Gaussian smearing of 0.08 eV and no spin–orbit coupling. Our own script unfolds its orbitals by projecting them on the host's Bloch states. A doped cell's band edge is where most of the weight of the host's edge state has gone, so the dopant's own states may lie in the gap beyond it. Where the dopant splits degenerate states, an edge or valley is the mean of those that fold onto one k-point of the cell. Changes are from the same cell with no dopant, and an edge's own shift is against the mean potential at the cores of the host's atoms beyond the dopant's neighbours. A share on an atom is that of the weight within all the atoms' spheres. Carriers count as free where over half of their orbital (or 35%, if that gives a whole number of them) lies on the host's few states nearest the edge, or nearly all on its nearest dozen, and the edge itself holds some. Two filled orbitals that share one such state evenly count as one. The plane waves reach 430 eV, with the PAW files Ga_d_GW, S_GW and Sb_GW. The undoped host's Fermi surface for that many carriers comes from fine k-meshes of its primitive cell, in the same method, at 0 K, and gives the rigid bands' values. The unfolded band's shift and slope at 4 pairs of k-points then give the values with the dopant, and those with the same carriers in a uniform background in its place. Those points lie away from the array's Bragg planes, on HSE06's surface for the nearest of 0.5, 1, 2 or 3 carriers in the cell. An ordered array also slows an orbital just by mixing in the host's states that it folds nearby, as a random alloy wouldn't. So the slope is divided by that which the same mixture of up to 14 of the nearest would have in the rigid bands. The Fermi level and the edges keep the array's repulsion between those states, except among nearly level ones, whose mean is taken. The optical mass is ne²/ε₀ωp², with ωp unscreened, so a measured plasma edge lies lower by about √ε∞. It has no enhancement by phonons. None of these functionals has the carriers' dynamical screening, which narrows a real doped crystal's gap, and only the hybrid has part of their exchange. The absorption edge is the lowest vertical transition that the carriers don't block, whether or not it's allowed, with no excitons or band tails. The band that holds no carriers is taken to shift as its edge does. The array folds host states near the conduction edge onto each other, and the dopant's self-consistent potential mixes them. The scattering potential is the root-mean-square matrix element between those that first become nearly level, about 0.17 eV from the edge and 1.03 Å⁻¹ apart, times the cell's volume. Where a second band is nearly level at the same wavevector, the mean includes the element with it too, which may be zero by symmetry. In the Born approximation the rate of scattering between them goes as its square. It isn't a mobility, and says nothing of scattering between other states. It's left out where the dopant mixes them strongly with further levels.", "known_error": "The masses missed our check against measured plasma energies: for 10 pairs of host and dopant, HSE06's median error was 32%, and the meta-GGAs' 19 to 34%. In HSE06, Mo in In₂O₃ got no mass, and counts as a miss. P in Ge was within 1%, Sn in In₂O₃ about 10% too light, C in GaAs 45% too heavy, and Nb in SrTiO₃ 65% too light. Two labs' masses for Al in ZnO themselves differ by a factor of 1.8. The rise of the absorption edge, or of the Fermi level over the valence edge, missed our check: for 10 donors in oxides and GaN, HSE06's was always above the measured one, by a median of 0.24 eV, or 82%, and the meta-GGAs' by 0.23 to 0.29 eV. It had the right order in 39 of the 41 pairs of one lab's samples that differ by over 0.05 eV. The gap's narrowing by carriers missed our check: for Si in β-Ga₂O₃ and Zn in GaAs, HSE06 gave only about 12% of that inferred from measurements, and the meta-GGAs about 5%. In our tests on F in ZnO and Al in Si, a cutoff of 620 eV with finer grids moved the meta-GGAs' change of gap, Fermi level and mass by at most 1%. For Al in 54 atoms of Si, a finer k-mesh moved HSE06's by 3%, 1% and under 1%. The array's shape matters. For 147 dopants in two shapes of cell, scaled to one concentration, r²SCAN's change of gap differed by a median of 0.012 eV (28% of it), and for one in ten by over 0.04 eV, or more than its own size. Between two shapes of cell, for 120 donors and acceptors in r²SCAN, the dopant's effect on the Fermi level differed by a median of 0.006 eV (2% of its depth), and for one in ten by over 0.04 eV (9%). Its effect on the mass differed by under 4% of the mass for nine in ten. ", "HSE06, a screened hybrid": {"k_mesh": "2×2×2, shifted off Γ", "spin": "It was run without spin.", "outcome": "Each dopant gives 1 free electron to the host's conduction band, or 1.1×10²¹ cm⁻³.", "undoped_gap_eV": 0.838, "gap_change_eV": -0.372, "conduction_edge": {"shift_eV": -0.52, "weight_kept_percent": 79, "on_the_dopant_percent": 4.8, "split_between": [{"shift_eV": -0.52, "weight_percent": 79}, {"shift_eV": 0.796, "weight_percent": 12}]}, "valence_edge": {"shift_eV": -0.148, "weight_kept_percent": 91, "on_the_dopant_percent": 1.8}, "next_valleys": [{"band": "conduction", "at": "L", "from_the_edge_when_undoped_eV": 0.178, "change_eV": 0.348}, {"band": "conduction", "at": "0.81 of the way from Γ to X", "from_the_edge_when_undoped_eV": 0.527, "change_eV": 0.358}], "free_electrons": {"undoped_in_a_uniform_background": {"gap_change_eV": -0.01, "fermi_level_above_the_conduction_edge_eV": 0.612, "absorption_edge's_rise_eV": 0.635, "optical_mass_in_electron_masses": 0.199, "unscreened_plasma_energy_eV": 2.76}, "undoped_with_rigid_bands": {"fermi_level_above_the_conduction_edge_eV": 0.633, "absorption_edge's_rise_eV": 0.666, "optical_mass_in_electron_masses": 0.201, "unscreened_plasma_energy_eV": 2.74, "states_at_the_fermi_level_per_eV_cm3": 6.3e+21}}, "scattering_potential_for_electrons_eV_ang3": 100.0, "notes": ["We couldn't follow the unfolded band at the sampled k-points, where the dopant mixes strongly with it or another band crosses it, so it's given no Fermi level or mass."]}, "r²SCAN, a meta-GGA": {"k_mesh": "6×6×6, shifted off Γ", "spin": "It was run without spin.", "outcome": "Each dopant gives 1 free electron to the host's conduction band, or 1.1×10²¹ cm⁻³.", "gap_change_eV": -0.314, "conduction_edge": {"shift_eV": -0.474, "weight_kept_percent": 81, "on_the_dopant_percent": 4.5, "split_between": [{"shift_eV": -0.474, "weight_percent": 80}, {"shift_eV": 0.832, "weight_percent": 12}]}, "valence_edge": {"shift_eV": -0.16, "weight_kept_percent": 91, "on_the_dopant_percent": 2.0}, "next_valleys": [{"band": "conduction", "at": "L", "from_the_edge_when_undoped_eV": 0.195, "change_eV": 0.304}, {"band": "conduction", "at": "0.81 of the way from Γ to X", "from_the_edge_when_undoped_eV": 0.559, "change_eV": 0.314}], "free_electrons": {"with_the_dopant": {"fermi_level_above_the_conduction_edge_eV": 0.836, "fermi_level_above_the_valence_edge_eV": 1.027, "absorption_edge's_rise_eV": 0.554, "optical_mass_in_electron_masses": 0.228, "unscreened_plasma_energy_eV": 2.58}, "undoped_in_a_uniform_background": {"gap_change_eV": 0.0, "fermi_level_above_the_conduction_edge_eV": 0.645, "absorption_edge's_rise_eV": 0.677, "optical_mass_in_electron_masses": 0.202, "unscreened_plasma_energy_eV": 2.74}, "undoped_with_rigid_bands": {"fermi_level_above_the_conduction_edge_eV": 0.659, "absorption_edge's_rise_eV": 0.691, "optical_mass_in_electron_masses": 0.203, "unscreened_plasma_energy_eV": 2.73, "states_at_the_fermi_level_per_eV_cm3": 6.5e+21}, "rigid_bands'_change_with_spin_orbit_coupling": {"fermi_level's_depth_eV": -0.006, "optical_mass_percent": 2}}, "band_at_the_fermi_surface": {"slope_over_the_undoped_band's": 0.89, "at_each_pair_of_k_points": [0.87, 0.89, 0.89, 0.9], "with_only_the_seven_nearest_put_down_to_the_array": 0.8, "with_the_array's_own_slowing": 0.55, "weight_kept_percent": 51, "on_the_dopant_percent": 7.9, "mostly_in_its_shell": "s", "on_the_replaced_atom_when_undoped_percent": 3.3}, "scattering_potential_for_electrons_eV_ang3": 98.0, "notes": ["The dopant's effect on the Fermi level's depth is uncertain. Against the uniform background it's +0.19 eV by the sampled k-points, but +0.15 eV by the two cells' own k-meshes, of a depth of 0.84 eV.", "The mass with the dopant is rough, and may change much with the cell, since the band keeps only 51% of its weight at the sampled k-points."]}, "TASK, a meta-GGA made for band gaps": {"k_mesh": "6×6×6, shifted off Γ", "spin": "It was run without spin.", "outcome": "Each dopant gives 1 free electron to the host's conduction band, or 1.1×10²¹ cm⁻³.", "gap_change_eV": -0.302, "conduction_edge": {"shift_eV": -0.474, "weight_kept_percent": 83, "on_the_dopant_percent": 4.3, "split_between": [{"shift_eV": -0.474, "weight_percent": 82}, {"shift_eV": 1.041, "weight_percent": 13}]}, "valence_edge": {"shift_eV": -0.172, "weight_kept_percent": 91, "on_the_dopant_percent": 1.9}, "next_valleys": [{"band": "conduction", "at": "L", "from_the_edge_when_undoped_eV": 0.225, "change_eV": 0.283}, {"band": "conduction", "at": "0.81 of the way from Γ to X", "from_the_edge_when_undoped_eV": 0.683, "change_eV": null}], "free_electrons": {"with_the_dopant": {"fermi_level_above_the_conduction_edge_eV": 0.794, "fermi_level_above_the_valence_edge_eV": 1.381, "absorption_edge's_rise_eV": 0.543, "optical_mass_in_electron_masses": 0.227, "unscreened_plasma_energy_eV": 2.58}, "undoped_in_a_uniform_background": {"gap_change_eV": -0.012, "fermi_level_above_the_conduction_edge_eV": 0.682, "absorption_edge's_rise_eV": 0.721, "optical_mass_in_electron_masses": 0.201, "unscreened_plasma_energy_eV": 2.75}, "undoped_with_rigid_bands": {"fermi_level_above_the_conduction_edge_eV": 0.7, "absorption_edge's_rise_eV": 0.751, "optical_mass_in_electron_masses": 0.202, "unscreened_plasma_energy_eV": 2.74, "states_at_the_fermi_level_per_eV_cm3": 5.5e+21}}, "band_at_the_fermi_surface": {"slope_over_the_undoped_band's": 0.89, "at_each_pair_of_k_points": [0.89, 0.89, 0.89], "with_only_the_seven_nearest_put_down_to_the_array": 0.83, "with_the_array's_own_slowing": 0.56, "weight_kept_percent": 52, "on_the_dopant_percent": 7.1, "mostly_in_its_shell": "s", "on_the_replaced_atom_when_undoped_percent": 3.2}, "scattering_potential_for_electrons_eV_ang3": 96.0, "notes": ["At some of the sampled k-points the unfolded band isn't well defined, and the values rest on the others.", "The dopant's effect on the Fermi level's depth is uncertain, as another method's note shows.", "The mass with the dopant is rough, and may change much with the cell, since the band keeps only 52% of its weight at the sampled k-points."]}, "LAK, a meta-GGA made for gaps and bonding": {"k_mesh": "6×6×6, shifted off Γ", "spin": "It was run without spin.", "outcome": "Each dopant gives 1 free electron to the host's conduction band, or 1.1×10²¹ cm⁻³.", "gap_change_eV": -0.33, "conduction_edge": {"shift_eV": -0.489, "weight_kept_percent": 79, "on_the_dopant_percent": 4.5, "split_between": [{"shift_eV": -0.489, "weight_percent": 79}, {"shift_eV": 0.744, "weight_percent": 13}]}, "valence_edge": {"shift_eV": -0.159, "weight_kept_percent": 91, "on_the_dopant_percent": 1.8}, "next_valleys": [{"band": "conduction", "at": "L", "from_the_edge_when_undoped_eV": 0.132, "change_eV": 0.315}, {"band": "conduction", "at": "0.81 of the way from Γ to X", "from_the_edge_when_undoped_eV": 0.467, "change_eV": 0.326}], "free_electrons": {"with_the_dopant": {"fermi_level_above_the_conduction_edge_eV": 0.774, "fermi_level_above_the_valence_edge_eV": 1.197, "absorption_edge's_rise_eV": 0.474, "optical_mass_in_electron_masses": 0.237, "unscreened_plasma_energy_eV": 2.53}, "undoped_in_a_uniform_background": {"gap_change_eV": -0.008, "fermi_level_above_the_conduction_edge_eV": 0.566, "absorption_edge's_rise_eV": 0.588, "optical_mass_in_electron_masses": 0.209, "unscreened_plasma_energy_eV": 2.69}, "undoped_with_rigid_bands": {"fermi_level_above_the_conduction_edge_eV": 0.571, "absorption_edge's_rise_eV": 0.602, "optical_mass_in_electron_masses": 0.21, "unscreened_plasma_energy_eV": 2.69, "states_at_the_fermi_level_per_eV_cm3": 6.7e+21}}, "band_at_the_fermi_surface": {"slope_over_the_undoped_band's": 0.89, "at_each_pair_of_k_points": [0.87, 0.89, 0.89], "with_only_the_seven_nearest_put_down_to_the_array": 0.8, "with_the_array's_own_slowing": 0.54, "weight_kept_percent": 51, "on_the_dopant_percent": 7.8, "mostly_in_its_shell": "s", "on_the_replaced_atom_when_undoped_percent": 3.4}, "scattering_potential_for_electrons_eV_ang3": 98.0, "notes": ["At some of the sampled k-points the unfolded band isn't well defined, and the values rest on the others.", "The dopant's effect on the Fermi level's depth is uncertain. Against the uniform background it's +0.21 eV by the sampled k-points, but +0.16 eV by the two cells' own k-meshes, of a depth of 0.77 eV.", "The mass with the dopant is rough, and may change much with the cell, since the band keeps only 51% of its weight at the sampled k-points."]}}, "run_times": ["PBEsol relaxation of a doped cell in VASP, 6 runs (64 atoms): 132 to 244 s each on 16 vCPUs (AMD EPYC, Intel Xeon).", "r²SCAN relaxation of a doped cell in VASP, 2 runs (64 atoms): 1,071 to 5,079 s each on 32 vCPUs (AMD EPYC).", "r²SCAN relaxation of a doped cell in VASP (32 atoms): 553 s on 16 vCPUs (AMD EPYC).", "r²SCAN bands of the doped cell in VASP (32 atoms): 532 s on 32 vCPUs (Intel Xeon).", "r²SCAN stress of the doped cell in VASP (32 atoms): 1,144 s on 16 vCPUs (Intel Xeon).", "r²SCAN stress of the undoped cell in VASP (32 atoms): 718 s on 16 vCPUs (AMD EPYC).", "r²SCAN bands of the undoped cell in VASP (32 atoms): 610 s on 32 vCPUs (Intel Xeon).", "r²SCAN bands of the undoped cell with carriers in a uniform background in VASP (32 atoms): 526 s on 32 vCPUs (AMD EPYC).", "TASK bands of the doped cell in VASP (32 atoms): 572 s on 32 vCPUs (AMD EPYC).", "TASK bands of the undoped cell in VASP (32 atoms): 464 s on 32 vCPUs (AMD EPYC).", "TASK bands of the undoped cell with carriers in a uniform background in VASP (32 atoms): 580 s on 32 vCPUs (Intel Xeon).", "LAK bands of the doped cell in VASP (32 atoms): 405 s on 32 vCPUs (AMD EPYC).", "LAK bands of the undoped cell in VASP (32 atoms): 427 s on 32 vCPUs (AMD EPYC).", "LAK bands of the undoped cell with carriers in a uniform background in VASP (32 atoms): 552 s on 32 vCPUs (Intel Xeon).", "HSE06 bands of the doped cell in VASP (32 atoms): 2,508 s on 32 vCPUs (AMD EPYC).", "HSE06 bands of the undoped cell in VASP (32 atoms): 2,069 s on 32 vCPUs (Intel Xeon).", "HSE06 bands of the undoped cell with carriers in a uniform background in VASP (32 atoms): 2,359 s on 32 vCPUs (Intel Xeon)."]}